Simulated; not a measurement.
{"formula": "(NH4)2PO3F·H2O", "space_group": "P2_1/c", "property": "electric field gradients and quadrupole couplings", "method": {"name": "r²SCAN+rVV10", "program": "dft", "known_error": "In our tests on 74 crystals, 83 quadrupole couplings of various elements lay typically 10% from the measured ones, and within 25% four times in five, though small ones can be far off."}, "notes": ["The gradients are for atoms at rest. Vzz is the tensor's principal value of largest size. A coupling is the size of eQVzz/h, for the isotope's tabulated quadrupole moment Q (Stone, IAEA, INDC(NDS)-0833, 2021). A site's number counts its element's sites in the structure's order.", "Our tests had no ²H, and no ¹⁴N in a molecule. Where water or a CH₃, NH₃ or NH₄ group turns, a measured coupling is an average, and can be far smaller.", "The remaining notes are on the crystal's structure and ground state.", "In a crystal of molecules, the gap in r²SCAN+rVV10 was typically 35 to 45% narrower than by G₀W₀ in our tests."], "caution": "Some of these results are doubtful; see the notes after them.", "structure": {"cell": {"a": 6.194, "b": 8.169, "c": 12.647, "beta": 99.34}, "sites": [["N", "4e", 0.1795, 0.1823, 0.3551], ["N", "4e", 0.214, 0.6796, 0.402], ["H", "4e", 0.0558, 0.7154, 0.4072], ["H", "4e", 0.0412, 0.1119, 0.3305], ["H", "4e", 0.1734, 0.2115, 0.8101], ["H", "4e", 0.1931, 0.2091, 0.4362], ["H", "4e", 0.2129, 0.5893, 0.345], ["H", "4e", 0.2878, 0.6378, 0.4768], ["H", "4e", 0.3014, 0.7222, 0.8787], ["H", "4e", 0.335, 0.0681, 0.0941], ["H", "4e", 0.3098, 0.1088, 0.3433], ["H", "4e", 0.399, 0.5693, 0.6778], ["P", "4e", 0.2984, 0.0803, 0.6379], ["O", "4e", 0.157, 0.0362, 0.7209], ["O", "4e", 0.2233, 0.2342, 0.5755], ["O", "4e", 0.3837, 0.546, 0.6011], ["O", "4e", 0.4582, 0.5732, 0.8217], ["F", "4e", 0.2538, 0.5626, 0.0509]], "relaxed_in": "r²SCAN+rVV10", "starting_structure": "a measured one from the Crystallography Open Database"}, "values": {"sites": {"N1": {"Vzz_1e21_V_per_m2": 0.24, "asymmetry": 0.41, "Vzz_axis": "at 20° to the line to its nearest atom, an H", "isotope": "14N", "quadrupole_coupling_size_MHz": 0.12, "highest_NQR_line_MHz": 0.102}, "N2": {"Vzz_1e21_V_per_m2": -0.37, "asymmetry": 0.9, "Vzz_axis": "at 75° to the line to its nearest atom, an H", "isotope": "14N", "quadrupole_coupling_size_MHz": 0.183, "highest_NQR_line_MHz": 0.179}, "H1": {"Vzz_1e21_V_per_m2": 2.64, "asymmetry": 0.0, "isotope": "2H", "quadrupole_coupling_size_MHz": 0.183, "highest_NQR_line_MHz": 0.137}, "H2": {"Vzz_1e21_V_per_m2": 2.57, "asymmetry": 0.03, "isotope": "2H", "quadrupole_coupling_size_MHz": 0.178, "highest_NQR_line_MHz": 0.134}, "H3": {"Vzz_1e21_V_per_m2": 2.64, "asymmetry": 0.02, "isotope": "2H", "quadrupole_coupling_size_MHz": 0.182, "highest_NQR_line_MHz": 0.138}, "H4": {"Vzz_1e21_V_per_m2": 2.5, "asymmetry": 0.03, "isotope": "2H", "quadrupole_coupling_size_MHz": 0.173, "highest_NQR_line_MHz": 0.131}, "H5": {"Vzz_1e21_V_per_m2": 2.8, "asymmetry": 0.01, "isotope": "2H", "quadrupole_coupling_size_MHz": 0.193, "highest_NQR_line_MHz": 0.146}, "H6": {"Vzz_1e21_V_per_m2": 2.49, "asymmetry": 0.02, "isotope": "2H", "quadrupole_coupling_size_MHz": 0.172, "highest_NQR_line_MHz": 0.13}, "H7": {"Vzz_1e21_V_per_m2": 2.55, "asymmetry": 0.01, "isotope": "2H", "quadrupole_coupling_size_MHz": 0.176, "highest_NQR_line_MHz": 0.133}, "H8": {"Vzz_1e21_V_per_m2": 3.45, "asymmetry": 0.13, "isotope": "2H", "quadrupole_coupling_size_MHz": 0.238, "highest_NQR_line_MHz": 0.186}, "H9": {"Vzz_1e21_V_per_m2": 2.64, "asymmetry": 0.02, "isotope": "2H", "quadrupole_coupling_size_MHz": 0.182, "highest_NQR_line_MHz": 0.138}, "H10": {"Vzz_1e21_V_per_m2": 3.55, "asymmetry": 0.13, "isotope": "2H", "quadrupole_coupling_size_MHz": 0.245, "highest_NQR_line_MHz": 0.192}, "P": {"Vzz_1e21_V_per_m2": 8.23, "asymmetry": 0.05}, "O1": {"Vzz_1e21_V_per_m2": 7.95, "asymmetry": 0.4, "isotope": "17O", "quadrupole_coupling_size_MHz": 4.92, "highest_NQR_line_MHz": 1.43}, "O2": {"Vzz_1e21_V_per_m2": 8.01, "asymmetry": 0.22, "isotope": "17O", "quadrupole_coupling_size_MHz": 4.96, "highest_NQR_line_MHz": 1.47}, "O3": {"Vzz_1e21_V_per_m2": -13.5, "asymmetry": 0.79, "isotope": "17O", "quadrupole_coupling_size_MHz": 8.37, "highest_NQR_line_MHz": 2.29}, "O4": {"Vzz_1e21_V_per_m2": 7.76, "asymmetry": 0.2, "isotope": "17O", "quadrupole_coupling_size_MHz": 4.81, "highest_NQR_line_MHz": 1.43}, "F": {"Vzz_1e21_V_per_m2": 16.1, "asymmetry": 0.01}}}, "ground_state": {"method": "r²SCAN+rVV10", "program": "dft", "energy_above_hull_meV_per_atom": 11, "magnetic_order": "none"}, "notes_on_the_results": {"notes": ["By Löwdin's projections, N1's p orbital along the axis of Vzz holds 1.41 electrons, and the two across it 1.42 each on average; N2's p orbital along the axis of Vzz holds 1.43 electrons, and the two across it 1.41 each on average. These counts move charge from anions to cations, so they compare only between sites with like neighbours, and to about 0.03 electron. In our tests an imbalance of under 0.2 electron followed the gradient poorly.", "Where the asymmetry is near 1, Vzz's sign and axis say little."]}, "run_times": {"this_property": ["r²SCAN+rVV10 single point with electric field gradients (72 atoms, 72 k-points): 29 s on 16 vCPUs (Intel Xeon).", "r²SCAN+rVV10 single point (72 atoms, 72 k-points): 20 s on 16 vCPUs (AMD EPYC).", "Together these used 13 vCPU-minutes."]}}